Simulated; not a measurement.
{"formula": "NpPS4", "space_group": "I4_1/acd", "property": "Mössbauer parameters", "of": {"nucleus": "237Np"}, "method": {"name": "r²SCAN", "program": "dft", "known_error": "In our tests its isomer shifts missed 6 measured ones by 6 mm/s on average, of a range of 92."}, "notes": ["The parameters are for atoms at rest. They are calculated with harder PAW data than usual. Velocities are for the γ ray of 59.54 keV. The coupling is eQVzz, for the ground level's tabulated quadrupole moment Q of +3886 mb (Stone, IAEA, INDC(NDS)-0833, 2021). A site's number counts its element's sites in the structure's order.", "The isomer shift is against NpAl₂, from the density at the nucleus by a straight line that is fitted to the measured shifts of 6 sites. So few sites, of which only one is in a metal, make the known error itself unsure. The one of Np(VI) was missed by 16 mm/s when it was left out of the fit. We haven't compared this nucleus's calculated couplings with measured ones.", "Spin–orbit coupling is left out, which can move the gradients at and beside Np. In our tests it moved some heavy elements' by next to nothing, and Bi's in Bi₂Se₃ by over half.", "The gradients are those of the magnetic state, whose order, uneven filling of the orbitals or slight distortion can give a site a gradient or an asymmetry that the structure's symmetry forbids.", "The remaining notes are on the crystal's structure and ground state.", "A partly filled 5f shell has several states in r²SCAN, and a calculation can end in one that is up to 0.1 eV per atom above the lowest, with another gap and another ranking of the magnetic orders.", "The ground state's moments on neptunium are the spins alone, without the orbital moments that spin–orbit coupling brings. The real moments on neptunium, and their order, may be quite different, or they may vanish.", "r²SCAN puts the filled 5f levels of neptunium too high and the empty ones too low, so the real gap may be much wider than r²SCAN's.", "With spin–orbit coupling a gap in r²SCAN is usually too narrow, so it needn't be nearer the real one than the gap without.", "r²SCAN can choose the wrong magnetic order, or give one to a crystal that really has none."], "caution": "The crystal's structure or ground state is in some doubt; see the notes after the results.", "structure": {"origin_choice": 2, "cell": {"a": 10.973, "c": 19.308}, "sites": [["Np", "8a", 0, 0.25, 0.375], ["Np", "8b", 0, 0.25, 0.125], ["P", "16e", 0.0369, 0, 0.25], ["S", "32g", 0.0666, 0.0026, 0.8376], ["S", "32g", 0.0922, 0.6146, 0.9976]], "relaxed_in": "r²SCAN", "starting_structure": "a measured one from the Crystallography Open Database"}, "values": {"sites": {"Np1": {"isomer_shift_mm_per_s": 30, "quadrupole_coupling_mm_per_s": null}, "Np2": {"isomer_shift_mm_per_s": 30, "quadrupole_coupling_mm_per_s": null}}, "mean_isomer_shift_mm_per_s": 30}, "ground_state": {"method": "r²SCAN", "program": "dft", "energy_above_hull_meV_per_atom": 0, "magnetic_order": "antiferromagnetic"}, "notes_on_the_results": {"notes": ["At Np1 the calculation gives a quadrupole coupling eQVzz of +9.34 mm/s, from Vzz = +4.78 along c and η = 0.74, with Vzz in 10²¹ V/m².", "At Np2 the calculation gives a quadrupole coupling eQVzz of +15.59 mm/s, from Vzz = +7.97 at right angles to c and η = 0.33, with Vzz in 10²¹ V/m².", "No quadrupole coupling is given as a value, since the f shell may be partly filled, and this calculation can't be relied on for which of its orbitals are filled.", "No hyperfine field is given, since at Np it usually comes mostly from the 5f electrons' orbital moment, which needs spin–orbit coupling.", "The remaining notes are on the crystal's structure and ground state.", "In its magnetic order, a distortion shifts atoms by up to 0.04 Å, which is averaged out in the structure that is given.", "The ground state's band edges weren't searched for again with spin–orbit coupling, so its gap with that may be too wide."]}, "run_times": {"this_property": ["r²SCAN single point with electric field gradients (48 atoms, 32 k-points, spin-polarised, 800 eV cutoff): 88 min on 16 vCPUs (Intel Xeon)."]}}